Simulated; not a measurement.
{"material": "amorphous Al₀.₉Sr₀.₁O₁.₄₅ on GaN", "family": "amorphous insulators on GaN and silicon carbide", "design": {"channel": "GaN", "host": "Al", "guest": "Sr", "share": 0.1, "nitrogen": 0}, "what": "one periodic stack of amorphous Al₀.₉Sr₀.₁O₁.₄₅ and GaN(0001), with two interfaces", "formula": "Al46Ga120Sr5H18N120O83", "method": "Quenched from the melt with the learned potential PET-MAD, and partly relaxed in r²SCAN with the channel's inner planes held. The barriers use this stack's line-up, HSE06 edges for the channel, and dielectric-dependent PBE0 edges for the vibrating glass. The channel is two mirrored halves, whose backs are capped with hydrogen and face each other across a gap.", "check_against_measurements": {"summary": "Barriers for holes were compared with 18 photoemission values from three groups, mostly of simple oxides on GaN. A change of insulator within one group's values was 0.63 eV off, against 1.03 eV for predicting no change, but among the metal oxides alone it was hardly better than predicting no change. Barriers for electrons failed the same check (1.6 eV off, no better than no change), and oxynitrides, the interface's own dipole and the other properties are unchecked.", "properties": {"barrier for holes": {"bar": "missed, with an error in a change of 0.63 eV, where 0.5 was allowed and predicting no change gives 1.03", "least_change_taken_as_resolved": "0.65 eV"}}, "failed": {"barrier for electrons": "an error in a change of 1.63 eV, against a bar of 0.50 and 1.60 for predicting no change"}}, "known_limit": "Against 12 measured cases on GaN and SiC, ten of this method's conduction edges were within about 0.8 eV, as often high as low. MgO's was about 3 eV too low, and that of an oxide of Al and Ti 1.5 eV too high. So a change in the barrier for electrons between insulators was no better than predicting none.", "caveats": ["By our own rule, a cell is partly crystallised if its cations' strongest Bragg peak is over half a perfect crystal's. Glassy ones have 0.15 to 0.4 of it, and some lie between.", "The hybrid's gaps of these glasses can miss those of real films by about 2 eV either way. Silica's is 9.9 eV against a measured 8.9 (Afanas'ev and Stesmans, 2000), and MgO's barriers on GaN are 2.3 eV for holes and 0.1 for electrons, against a measured 1.2 and 2.8 (Supardan and colleagues, 2019)."], "against_photoemission": "This very pair wasn't compared. In the check's Al₂O₃ on GaN, the insulator's conduction edge over the channel's valence edge is 0.13 eV above the median of 3 series of measurements (whose values span 0.8 eV), and the barrier for holes is within 0.1 eV of the median of 2 series of measurements (whose values span 0.8 eV). This design may miss by another amount.", "quench_ps": 13.8, "partly_crystallised": false, "strongest_bragg_peak_of_the_cations": 0.163, "barriers_ev": {"electrons": 1.793, "holes": 2.211}, "r2scan_gap_at_one_k_point_ev": 2.406, "largest_force_left_ev_angstrom": 0.038, "structure_from_learned_potential": {"lattice_angstrom": [[9.567, 5.524, 0.0], [-9.567, 5.524, 0.0], [0.0, 0.0, 47.264]], "sites_fractional": [["Ga", 0.0098, 0.4948, 0.5963], ["Ga", 0.1703, 0.8302, 0.5925], ["Ga", 0.9997, 0.9932, 0.5921], ["Ga", 0.1697, 0.3261, 0.5899], ["Ga", 0.3402, 0.6617, 0.5932], ["Ga", 0.3407, 0.1613, 0.5926], ["Ga", 0.513, 0.5001, 0.5983], ["Ga", 0.666, 0.8339, 0.5965], ["Ga", 0.5058, 0.0018, 0.5913], ["Ga", 0.6741, 0.3335, 0.5917], ["Ga", 0.8399, 0.6668, 0.5925], ["Ga", 0.8363, 0.165, 0.5933], ["N", 0.1725, 0.6637, 0.5807], ["N", 0.3356, 0.9949, 0.5786], ["N", 0.1699, 0.1585, 0.5793], ["N", 0.3428, 0.4948, 0.5805], ["N", 0.5006, 0.8318, 0.5798], ["N", 0.5047, 0.3327, 0.5808], ["N", 0.6712, 0.6681, 0.5815], ["N", 0.8343, 0.9962, 0.5807], ["N", 0.6719, 0.167, 0.5784], ["N", 0.8443, 0.5007, 0.5805], ["N", 0.0041, 0.8306, 0.5791], ["N", 0.0032, 0.3289, 0.5792], ["Ga", 0.1671, 0.6656, 0.5392], ["Ga", 0.3334, 0.9993, 0.538], ["Ga", 0.1669, 0.165, 0.5381], ["Ga", 0.3359, 0.4998, 0.539], ["Ga", 0.5002, 0.8329, 0.5387], ["Ga", 0.5004, 0.3343, 0.5392], ["Ga", 0.6663, 0.6669, 0.5398], ["Ga", 0.8326, 0.9991, 0.5391], ["Ga", 0.6675, 0.1669, 0.5379], ["Ga", 0.8357, 0.5004, 0.539], ["Ga", 0.0004, 0.8329, 0.5381], ["Ga", 0.9995, 0.3331, 0.5384], ["N", 0.0, 0.5, 0.5251], ["N", 0.1667, 0.8333, 0.5251], ["N", 0.0, 0.0, 0.5251], ["N", 0.1667, 0.3333, 0.5251], ["N", 0.3333, 0.6667, 0.5251], ["N", 0.3333, 0.1667, 0.5251], ["N", 0.5, 0.5, 0.5251], ["N", 0.6667, 0.8333, 0.5251], ["N", 0.5, 0.0, 0.5251], ["N", 0.6667, 0.3333, 0.5251], ["N", 0.8333, 0.6667, 0.5251], ["N", 0.8333, 0.1667, 0.5251], ["Ga", 0.0, 0.5, 0.4837], ["Ga", 0.1667, 0.8333, 0.4837], ["Ga", 0.0, 0.0, 0.4837], ["Ga", 0.1667, 0.3333, 0.4837], ["Ga", 0.3333, 0.6667, 0.4837], ["Ga", 0.3333, 0.1667, 0.4837], ["Ga", 0.5, 0.5, 0.4837], ["Ga", 0.6667, 0.8333, 0.4837], ["Ga", 0.5, 0.0, 0.4837], ["Ga", 0.6667, 0.3333, 0.4837], ["Ga", 0.8333, 0.6667, 0.4837], ["Ga", 0.8333, 0.1667, 0.4837], ["N", 0.1667, 0.6667, 0.4702], ["N", 0.3333, 1.0, 0.4702], ["N", 0.1667, 0.1667, 0.4702], ["N", 0.3333, 0.5, 0.4702], ["N", 0.5, 0.8333, 0.4702], ["N", 0.5, 0.3333, 0.4702], ["N", 0.6667, 0.6667, 0.4702], ["N", 0.8333, 1.0, 0.4702], ["N", 0.6667, 0.1667, 0.4702], ["N", 0.8333, 0.5, 0.4702], ["N", 0.0, 0.8333, 0.4702], ["N", 1.0, 0.3333, 0.4702], ["Ga", 0.1667, 0.6667, 0.4288], ["Ga", 0.3333, 1.0, 0.4288], ["Ga", 0.1667, 0.1667, 0.4288], ["Ga", 0.3333, 0.5, 0.4288], ["Ga", 0.5, 0.8333, 0.4288], ["Ga", 0.5, 0.3333, 0.4288], ["Ga", 0.6667, 0.6667, 0.4288], ["Ga", 0.8333, 1.0, 0.4288], ["Ga", 0.6667, 0.1667, 0.4288], ["Ga", 0.8333, 0.5, 0.4288], ["Ga", 0.0, 0.8333, 0.4288], ["Ga", 1.0, 0.3333, 0.4288], ["N", 0.0, 0.5, 0.4152], ["N", 0.1667, 0.8333, 0.4152], ["N", 0.0, 0.0, 0.4152], ["N", 0.1667, 0.3333, 0.4152], ["N", 0.3333, 0.6667, 0.4152], ["N", 0.3333, 0.1667, 0.4152], ["N", 0.5, 0.5, 0.4152], ["N", 0.6667, 0.8333, 0.4152], ["N", 0.5, 0.0, 0.4152], ["N", 0.6667, 0.3333, 0.4152], ["N", 0.8333, 0.6667, 0.4152], ["N", 0.8333, 0.1667, 0.4152], ["Ga", 0.0, 0.5, 0.3738], ["Ga", 0.1667, 0.8333, 0.3738], ["Ga", 0.0, 0.0, 0.3738], ["Ga", 0.1667, 0.3333, 0.3738], ["Ga", 0.3333, 0.6667, 0.3738], ["Ga", 0.3333, 0.1667, 0.3738], ["Ga", 0.5, 0.5, 0.3738], ["Ga", 0.6667, 0.8333, 0.3738], ["Ga", 0.5, 0.0, 0.3738], ["Ga", 0.6667, 0.3333, 0.3738], ["Ga", 0.8333, 0.6667, 0.3738], ["Ga", 0.8333, 0.1667, 0.3738], ["N", 0.1667, 0.6667, 0.3603], ["N", 0.3333, 1.0, 0.3603], ["N", 0.1667, 0.1667, 0.3603], ["N", 0.3333, 0.5, 0.3603], ["N", 0.5, 0.8333, 0.3603], ["N", 0.5, 0.3333, 0.3603], ["N", 0.6667, 0.6667, 0.3603], ["N", 0.8333, 1.0, 0.3603], ["N", 0.6667, 0.1667, 0.3603], ["N", 0.8333, 0.5, 0.3603], ["N", 0.0, 0.8333, 0.3603], ["N", 1.0, 0.3333, 0.3603], ["H", 0.3333, 1.0, 0.3387], ["H", 0.1667, 0.1667, 0.3387], ["H", 0.3333, 0.5, 0.3387], ["H", 0.5, 0.8333, 0.3387], ["H", 0.6667, 0.6667, 0.3387], ["H", 0.6667, 0.1667, 0.3387], ["H", 0.8333, 0.5, 0.3387], ["H", 0.0, 0.8333, 0.3387], ["H", 1.0, 0.3333, 0.3387], ["Ga", 0.9987, 0.4969, 0.0021], ["Ga", 0.1588, 0.8291, 0.997], ["Ga", 0.9927, 0.9954, 0.9944], ["Ga", 0.169, 0.339, 0.9978], ["Ga", 0.3385, 0.67, 0.9986], ["Ga", 0.3341, 0.171, 0.9956], ["Ga", 0.5013, 0.5009, 0.0006], ["Ga", 0.6669, 0.8301, 0.0036], ["Ga", 0.4998, 0.9985, 0.0003], ["Ga", 0.6632, 0.3267, 0.0021], ["Ga", 0.8266, 0.6621, 0.0021], ["Ga", 0.836, 0.1675, 0.0055], ["N", 0.1689, 0.669, 0.0121], ["N", 0.3283, 0.9983, 0.0103], ["N", 0.1609, 0.1642, 0.0095], ["N", 0.3345, 0.5018, 0.0128], ["N", 0.499, 0.8331, 0.0145], ["N", 0.4978, 0.3327, 0.014], ["N", 0.6634, 0.6628, 0.0161], ["N", 0.8363, 0.998, 0.0139], ["N", 0.664, 0.1621, 0.0158], ["N", 0.831, 0.4968, 0.0141], ["N", 0.9976, 0.8345, 0.0121], ["N", 0.0059, 0.3359, 0.0155], ["Ga", 0.168, 0.6682, 0.0541], ["Ga", 0.3323, 0.0003, 0.0533], ["Ga", 0.1655, 0.166, 0.0527], ["Ga", 0.3334, 0.5002, 0.0543], ["Ga", 0.4992, 0.8332, 0.0553], ["Ga", 0.4989, 0.3329, 0.0547], ["Ga", 0.6657, 0.6652, 0.0562], ["Ga", 0.8352, 0.9991, 0.0552], ["Ga", 0.6655, 0.1658, 0.0561], ["Ga", 0.8328, 0.4994, 0.0553], ["Ga", 0.0006, 0.8349, 0.0539], ["Ga", 0.0024, 0.3347, 0.0559], ["N", 0.0, 0.5, 0.0685], ["N", 0.1667, 0.8333, 0.0685], ["N", 0.0, 0.0, 0.0685], ["N", 0.1667, 0.3333, 0.0685], ["N", 0.3333, 0.6667, 0.0685], ["N", 0.3333, 0.1667, 0.0685], ["N", 0.5, 0.5, 0.0685], ["N", 0.6667, 0.8333, 0.0685], ["N", 0.5, 0.0, 0.0685], ["N", 0.6667, 0.3333, 0.0685], ["N", 0.8333, 0.6667, 0.0685], ["N", 0.8333, 0.1667, 0.0685], ["Ga", 0.0, 0.5, 0.1099], ["Ga", 0.1667, 0.8333, 0.1099], ["Ga", 0.0, 0.0, 0.1099], ["Ga", 0.1667, 0.3333, 0.1099], ["Ga", 0.3333, 0.6667, 0.1099], ["Ga", 0.3333, 0.1667, 0.1099], ["Ga", 0.5, 0.5, 0.1099], ["Ga", 0.6667, 0.8333, 0.1099], ["Ga", 0.5, 0.0, 0.1099], ["Ga", 0.6667, 0.3333, 0.1099], ["Ga", 0.8333, 0.6667, 0.1099], ["Ga", 0.8333, 0.1667, 0.1099], ["N", 0.1667, 0.6667, 0.1234], ["N", 0.3333, 1.0, 0.1234], ["N", 0.1667, 0.1667, 0.1234], ["N", 0.3333, 0.5, 0.1234], ["N", 0.5, 0.8333, 0.1234], ["N", 0.5, 0.3333, 0.1234], ["N", 0.6667, 0.6667, 0.1234], ["N", 0.8333, 1.0, 0.1234], ["N", 0.6667, 0.1667, 0.1234], ["N", 0.8333, 0.5, 0.1234], ["N", 0.0, 0.8333, 0.1234], ["N", 1.0, 0.3333, 0.1234], ["Ga", 0.1667, 0.6667, 0.1648], ["Ga", 0.3333, 1.0, 0.1648], ["Ga", 0.1667, 0.1667, 0.1648], ["Ga", 0.3333, 0.5, 0.1648], ["Ga", 0.5, 0.8333, 0.1648], ["Ga", 0.5, 0.3333, 0.1648], ["Ga", 0.6667, 0.6667, 0.1648], ["Ga", 0.8333, 1.0, 0.1648], ["Ga", 0.6667, 0.1667, 0.1648], ["Ga", 0.8333, 0.5, 0.1648], ["Ga", 0.0, 0.8333, 0.1648], ["Ga", 1.0, 0.3333, 0.1648], ["N", 0.0, 0.5, 0.1784], ["N", 0.1667, 0.8333, 0.1784], ["N", 0.0, 0.0, 0.1784], ["N", 0.1667, 0.3333, 0.1784], ["N", 0.3333, 0.6667, 0.1784], ["N", 0.3333, 0.1667, 0.1784], ["N", 0.5, 0.5, 0.1784], ["N", 0.6667, 0.8333, 0.1784], ["N", 0.5, 0.0, 0.1784], ["N", 0.6667, 0.3333, 0.1784], ["N", 0.8333, 0.6667, 0.1784], ["N", 0.8333, 0.1667, 0.1784], ["Ga", 0.0, 0.5, 0.2198], ["Ga", 0.1667, 0.8333, 0.2198], ["Ga", 0.0, 0.0, 0.2198], ["Ga", 0.1667, 0.3333, 0.2198], ["Ga", 0.3333, 0.6667, 0.2198], ["Ga", 0.3333, 0.1667, 0.2198], ["Ga", 0.5, 0.5, 0.2198], ["Ga", 0.6667, 0.8333, 0.2198], ["Ga", 0.5, 0.0, 0.2198], ["Ga", 0.6667, 0.3333, 0.2198], ["Ga", 0.8333, 0.6667, 0.2198], ["Ga", 0.8333, 0.1667, 0.2198], ["N", 0.1667, 0.6667, 0.2333], ["N", 0.3333, 1.0, 0.2333], ["N", 0.1667, 0.1667, 0.2333], ["N", 0.3333, 0.5, 0.2333], ["N", 0.5, 0.8333, 0.2333], ["N", 0.5, 0.3333, 0.2333], ["N", 0.6667, 0.6667, 0.2333], ["N", 0.8333, 1.0, 0.2333], ["N", 0.6667, 0.1667, 0.2333], ["N", 0.8333, 0.5, 0.2333], ["N", 0.0, 0.8333, 0.2333], ["N", 1.0, 0.3333, 0.2333], ["H", 0.3333, 1.0, 0.2549], ["H", 0.1667, 0.1667, 0.2549], ["H", 0.3333, 0.5, 0.2549], ["H", 0.5, 0.8333, 0.2549], ["H", 0.6667, 0.6667, 0.2549], ["H", 0.6667, 0.1667, 0.2549], ["H", 0.8333, 0.5, 0.2549], ["H", 0.0, 0.8333, 0.2549], ["H", 1.0, 0.3333, 0.2549], ["O", 0.7546, 0.3262, 0.7264], ["O", 0.6682, 0.163, 0.6804], ["O", 0.161, 0.4278, 0.8565], ["O", 0.4483, 0.9111, 0.7768], ["O", 0.7041, 0.6181, 0.8082], ["O", 0.3089, 0.9996, 0.6838], ["Al", 0.1998, 0.4713, 0.6438], ["O", 0.9949, 0.4859, 0.9632], ["O", 0.802, 0.409, 0.8755], ["O", 0.5695, 0.5057, 0.6361], ["Al", 0.268, 0.5309, 0.826], ["O", 0.9506, 0.9262, 0.8003], ["O", 0.561, 0.9798, 0.8458], ["O", 0.7005, 0.3469, 0.6311], ["Al", 0.0647, 0.6273, 0.9399], ["Al", 0.8078, 0.2999, 0.7973], ["Al", 0.6104, 0.8774, 0.7108], ["O", 0.3023, 0.0562, 0.773], ["Al", 0.2851, 0.5332, 0.9378], ["O", 0.1687, 0.85, 0.6319], ["O", 0.0984, 0.7849, 0.9576], ["O", 0.3737, 0.7111, 0.8712], ["Al", 0.3879, 0.9716, 0.7485], ["O", 0.2196, 0.8713, 0.7314], ["O", 0.1717, 0.378, 0.8057], ["Al", 0.6125, 0.9287, 0.7772], ["O", 0.9959, 0.9241, 0.7424], ["Al", 0.8915, 0.0379, 0.9263], ["O", 0.1573, 0.5689, 0.9192], ["O", 0.487, 0.1457, 0.7361], ["O", 0.5587, 0.7309, 0.9196], ["O", 0.9148, 0.3441, 0.8295], ["Al", 0.8035, 0.8123, 0.8814], ["O", 0.9298, 0.3727, 0.7703], ["O", 0.8662, 0.6711, 0.6323], ["O", 0.6243, 0.4372, 0.9188], ["O", 0.8472, 0.1939, 0.9676], ["Al", 0.3187, 0.8429, 0.6986], ["O", 0.7142, 0.1046, 0.7945], ["O", 0.3719, 0.6906, 0.9589], ["O", 0.1655, 0.3899, 0.9597], ["Al", 0.935, 0.7748, 0.9411], ["Al", 0.9273, 0.4916, 0.8505], ["O", 0.691, 0.9, 0.748], ["O", 0.4811, 0.277, 0.6909], ["Al", 0.658, 0.6666, 0.9435], ["O", 0.9851, 0.2188, 0.9195], ["O", 0.7597, 0.5009, 0.6823], ["Al", 0.5829, 0.4263, 0.7969], ["Sr", 0.7993, 0.1748, 0.8848], ["Al", 0.6914, 0.1621, 0.9491], ["O", 0.9609, 0.9585, 0.9528], ["O", 0.9859, 0.4136, 0.7061], ["O", 0.8786, 0.9869, 0.89], ["O", 0.2758, 0.8954, 0.8424], ["Al", 0.3889, 0.8288, 0.8449], ["Al", 0.8658, 0.4918, 0.7082], ["O", 0.1938, 0.4244, 0.7388], ["O", 0.5054, 0.0544, 0.6289], ["O", 0.3318, 0.5115, 0.9026], ["O", 0.8086, 0.1648, 0.6312], ["Al", 0.7842, 0.4507, 0.9106], ["Al", 0.0429, 0.2837, 0.834], ["Al", 0.6686, 0.1803, 0.6443], ["Al", 0.1336, 0.7368, 0.8293], ["Al", 0.564, 0.8596, 0.9448], ["Al", 0.9784, 0.3288, 0.9454], ["O", 0.5288, 0.7339, 0.6879], ["O", 0.1652, 0.1575, 0.6776], ["Al", 0.6093, 0.6879, 0.826], ["O", 0.0571, 0.4822, 0.6326], ["O", 0.0164, 0.9882, 0.6323], ["O", 0.0835, 0.8072, 0.795], ["O", 0.6744, 0.3357, 0.8034], ["O", 0.1712, 0.3036, 0.6294], ["Al", 0.1735, 0.1505, 0.6417], ["O", 0.7902, 0.9618, 0.7004], ["O", 0.646, 0.8493, 0.8085], ["O", 0.931, 0.6207, 0.9199], ["O", 0.9423, 0.6174, 0.8259], ["O", 0.6309, 0.8454, 0.6331], ["Al", 0.1747, 0.4963, 0.7071], ["Al", 0.2463, 0.2661, 0.8076], ["Al", 0.9726, 0.0029, 0.8344], ["O", 0.6332, 0.7133, 0.8644], ["O", 0.6631, 0.8081, 0.9655], ["O", 0.3581, 0.2156, 0.9586], ["Al", 0.9024, 0.3041, 0.7365], ["O", 0.628, 0.2791, 0.9643], ["Al", 0.5218, 0.3477, 0.9479], ["O", 0.2302, 0.6687, 0.7107], ["O", 0.4772, 0.9175, 0.7199], ["O", 0.4172, 0.3078, 0.8143], ["O", 0.3149, 0.1308, 0.6315], ["Al", 0.1041, 0.9718, 0.7766], ["O", 0.8779, 0.0965, 0.8382], ["O", 0.7997, 0.6632, 0.9641], ["O", 0.5098, 0.393, 0.763], ["O", 0.5388, 0.9957, 0.9619], ["O", 0.1265, 0.1667, 0.8353], ["O", 0.9532, 0.6369, 0.7303], ["Al", 0.3978, 0.2227, 0.7528], ["Sr", 0.9267, 0.1652, 0.6728], ["Al", 0.3389, 0.9749, 0.6476], ["O", 0.2611, 0.6839, 0.8176], ["Al", 0.1486, 0.2524, 0.7449], ["O", 0.5193, 0.5063, 0.9608], ["Al", 0.4831, 0.6546, 0.8877], ["O", 0.2697, 0.2103, 0.7281], ["O", 0.9594, 0.1694, 0.7362], ["Al", 0.2029, 0.5611, 0.8829], ["Al", 0.0089, 0.8277, 0.6481], ["O", 0.0964, 0.6172, 0.8632], ["O", 0.0133, 0.8249, 0.6842], ["Sr", 0.451, 0.104, 0.8155], ["O", 0.4368, 0.5717, 0.8246], ["Al", 0.482, 0.7671, 0.6538], ["Al", 0.706, 0.0114, 0.8258], ["Sr", 0.4859, 0.4949, 0.6868], ["Al", 0.869, 0.979, 0.7333], ["O", 0.2361, 0.4491, 0.6783], ["Al", 0.7257, 0.5059, 0.6467], ["O", 0.9004, 0.8297, 0.8487], ["O", 0.3767, 0.841, 0.6627], ["Al", 0.0405, 0.8129, 0.7195], ["O", 0.3558, 0.6221, 0.6319], ["O", 0.1548, 0.1683, 0.777], ["O", 0.7075, 0.0187, 0.9269], ["O", 0.8045, 0.3095, 0.9255], ["Al", 0.3017, 0.1508, 0.6946], ["Sr", 0.1356, 0.6339, 0.7614], ["Al", 0.8993, 0.743, 0.8127], ["Al", 0.5977, 0.2267, 0.7057], ["O", 0.7998, 0.7504, 0.9158]]}, "structure_after_r2scan": {"lattice_angstrom": [[9.567, 5.524, 0.0], [-9.567, 5.524, 0.0], [0.0, 0.0, 47.264]], "sites_fractional": [["Ga", 0.007, 0.4964, 0.596], ["Ga", 0.1683, 0.8317, 0.5929], ["Ga", 0.998, 0.9949, 0.5922], ["Ga", 0.1682, 0.3286, 0.5901], ["Ga", 0.3385, 0.6636, 0.5935], ["Ga", 0.3387, 0.1632, 0.5928], ["Ga", 0.5112, 0.5017, 0.5979], ["Ga", 0.6632, 0.8352, 0.5968], ["Ga", 0.5035, 0.0034, 0.5916], ["Ga", 0.6723, 0.335, 0.5919], ["Ga", 0.8382, 0.6686, 0.5926], ["Ga", 0.834, 0.1665, 0.594], ["N", 0.1709, 0.6655, 0.5809], ["N", 0.3336, 0.9968, 0.5789], ["N", 0.1684, 0.1608, 0.5794], ["N", 0.3414, 0.4971, 0.5806], ["N", 0.4987, 0.8335, 0.5799], ["N", 0.5031, 0.3339, 0.5808], ["N", 0.6699, 0.6703, 0.5815], ["N", 0.8324, 0.9978, 0.581], ["N", 0.6702, 0.1685, 0.5786], ["N", 0.842, 0.5023, 0.5805], ["N", 0.0027, 0.8323, 0.5792], ["N", 0.0011, 0.33, 0.5793], ["Ga", 0.1671, 0.6662, 0.5393], ["Ga", 0.3332, 0.9994, 0.5382], ["Ga", 0.1668, 0.1655, 0.5382], ["Ga", 0.3358, 0.5003, 0.5391], ["Ga", 0.4999, 0.8332, 0.5388], ["Ga", 0.5002, 0.3343, 0.5392], ["Ga", 0.6663, 0.6674, 0.5398], ["Ga", 0.8322, 0.9994, 0.5394], ["Ga", 0.6674, 0.1671, 0.5381], ["Ga", 0.8355, 0.5007, 0.539], ["Ga", 0.0003, 0.8331, 0.5382], ["Ga", 0.9991, 0.333, 0.5386], ["N", 0.0, 0.5, 0.5251], ["N", 0.1667, 0.8333, 0.5251], ["N", 0.0, 0.0, 0.5251], ["N", 0.1667, 0.3333, 0.5251], ["N", 0.3333, 0.6667, 0.5251], ["N", 0.3333, 0.1667, 0.5251], ["N", 0.5, 0.5, 0.5251], ["N", 0.6667, 0.8333, 0.5251], ["N", 0.5, 0.0, 0.5251], ["N", 0.6667, 0.3333, 0.5251], ["N", 0.8333, 0.6667, 0.5251], ["N", 0.8333, 0.1667, 0.5251], ["Ga", 0.0, 0.5, 0.4837], ["Ga", 0.1667, 0.8333, 0.4837], ["Ga", 0.0, 0.0, 0.4837], ["Ga", 0.1667, 0.3333, 0.4837], ["Ga", 0.3333, 0.6667, 0.4837], ["Ga", 0.3333, 0.1667, 0.4837], ["Ga", 0.5, 0.5, 0.4837], ["Ga", 0.6667, 0.8333, 0.4837], ["Ga", 0.5, 0.0, 0.4837], ["Ga", 0.6667, 0.3333, 0.4837], ["Ga", 0.8333, 0.6667, 0.4837], ["Ga", 0.8333, 0.1667, 0.4837], ["N", 0.1667, 0.6667, 0.4702], ["N", 0.3333, 1.0, 0.4702], ["N", 0.1667, 0.1667, 0.4702], ["N", 0.3333, 0.5, 0.4702], ["N", 0.5, 0.8333, 0.4702], ["N", 0.5, 0.3333, 0.4702], ["N", 0.6667, 0.6667, 0.4702], ["N", 0.8333, 1.0, 0.4702], ["N", 0.6667, 0.1667, 0.4702], ["N", 0.8333, 0.5, 0.4702], ["N", 0.0, 0.8333, 0.4702], ["N", 1.0, 0.3333, 0.4702], ["Ga", 0.1667, 0.6667, 0.4288], ["Ga", 0.3333, 1.0, 0.4288], ["Ga", 0.1667, 0.1667, 0.4288], ["Ga", 0.3333, 0.5, 0.4288], ["Ga", 0.5, 0.8333, 0.4288], ["Ga", 0.5, 0.3333, 0.4288], ["Ga", 0.6667, 0.6667, 0.4288], ["Ga", 0.8333, 1.0, 0.4288], ["Ga", 0.6667, 0.1667, 0.4288], ["Ga", 0.8333, 0.5, 0.4288], ["Ga", 0.0, 0.8333, 0.4288], ["Ga", 1.0, 0.3333, 0.4288], ["N", 0.0, 0.5, 0.4152], ["N", 0.1667, 0.8333, 0.4152], ["N", 0.0, 0.0, 0.4152], ["N", 0.1667, 0.3333, 0.4152], ["N", 0.3333, 0.6667, 0.4152], ["N", 0.3333, 0.1667, 0.4152], ["N", 0.5, 0.5, 0.4152], ["N", 0.6667, 0.8333, 0.4152], ["N", 0.5, 0.0, 0.4152], ["N", 0.6667, 0.3333, 0.4152], ["N", 0.8333, 0.6667, 0.4152], ["N", 0.8333, 0.1667, 0.4152], ["Ga", 0.0, 0.5, 0.3738], ["Ga", 0.1667, 0.8333, 0.3738], ["Ga", 0.0, 0.0, 0.3738], ["Ga", 0.1667, 0.3333, 0.3738], ["Ga", 0.3333, 0.6667, 0.3738], ["Ga", 0.3333, 0.1667, 0.3738], ["Ga", 0.5, 0.5, 0.3738], ["Ga", 0.6667, 0.8333, 0.3738], ["Ga", 0.5, 0.0, 0.3738], ["Ga", 0.6667, 0.3333, 0.3738], ["Ga", 0.8333, 0.6667, 0.3738], ["Ga", 0.8333, 0.1667, 0.3738], ["N", 0.1667, 0.6667, 0.3603], ["N", 0.3333, 1.0, 0.3603], ["N", 0.1667, 0.1667, 0.3603], ["N", 0.3333, 0.5, 0.3603], ["N", 0.5, 0.8333, 0.3603], ["N", 0.5, 0.3333, 0.3603], ["N", 0.6667, 0.6667, 0.3603], ["N", 0.8333, 1.0, 0.3603], ["N", 0.6667, 0.1667, 0.3603], ["N", 0.8333, 0.5, 0.3603], ["N", 0.0, 0.8333, 0.3603], ["N", 1.0, 0.3333, 0.3603], ["H", 0.3333, 1.0, 0.3387], ["H", 0.1667, 0.1667, 0.3387], ["H", 0.3333, 0.5, 0.3387], ["H", 0.5, 0.8333, 0.3387], ["H", 0.6667, 0.6667, 0.3387], ["H", 0.6667, 0.1667, 0.3387], ["H", 0.8333, 0.5, 0.3387], ["H", 0.0, 0.8333, 0.3387], ["H", 1.0, 0.3333, 0.3387], ["Ga", 0.9972, 0.4991, 0.0025], ["Ga", 0.1568, 0.8312, 0.9972], ["Ga", 0.9915, 0.9977, 0.9945], ["Ga", 0.1676, 0.3414, 0.9978], ["Ga", 0.3368, 0.6721, 0.9986], ["Ga", 0.3324, 0.1732, 0.9957], ["Ga", 0.5002, 0.5035, 0.0007], ["Ga", 0.6654, 0.8324, 0.0038], ["Ga", 0.4979, 0.0005, 0.0006], ["Ga", 0.6615, 0.3287, 0.0022], ["Ga", 0.8252, 0.6649, 0.0021], ["Ga", 0.8347, 0.1697, 0.0057], ["N", 0.1675, 0.6711, 0.0122], ["N", 0.3268, 0.0003, 0.0104], ["N", 0.1598, 0.1667, 0.0096], ["N", 0.3333, 0.5039, 0.0128], ["N", 0.4974, 0.8349, 0.0146], ["N", 0.4964, 0.3349, 0.0141], ["N", 0.6621, 0.6653, 0.0162], ["N", 0.8352, 0.0003, 0.0139], ["N", 0.6628, 0.1643, 0.0158], ["N", 0.8294, 0.499, 0.0141], ["N", 0.9961, 0.8367, 0.0122], ["N", 0.0048, 0.338, 0.0155], ["Ga", 0.168, 0.6685, 0.0542], ["Ga", 0.3318, 0.0005, 0.0534], ["Ga", 0.1652, 0.1663, 0.0527], ["Ga", 0.3332, 0.5005, 0.0543], ["Ga", 0.4989, 0.8333, 0.0553], ["Ga", 0.4987, 0.3333, 0.0548], ["Ga", 0.6656, 0.6655, 0.0562], ["Ga", 0.8351, 0.9994, 0.0552], ["Ga", 0.6652, 0.1661, 0.0562], ["Ga", 0.8324, 0.4997, 0.0554], ["Ga", 0.0003, 0.8352, 0.054], ["Ga", 0.0024, 0.3348, 0.0559], ["N", 0.0, 0.5, 0.0685], ["N", 0.1667, 0.8333, 0.0685], ["N", 0.0, 0.0, 0.0685], ["N", 0.1667, 0.3333, 0.0685], ["N", 0.3333, 0.6667, 0.0685], ["N", 0.3333, 0.1667, 0.0685], ["N", 0.5, 0.5, 0.0685], ["N", 0.6667, 0.8333, 0.0685], ["N", 0.5, 0.0, 0.0685], ["N", 0.6667, 0.3333, 0.0685], ["N", 0.8333, 0.6667, 0.0685], ["N", 0.8333, 0.1667, 0.0685], ["Ga", 0.0, 0.5, 0.1099], ["Ga", 0.1667, 0.8333, 0.1099], ["Ga", 0.0, 0.0, 0.1099], ["Ga", 0.1667, 0.3333, 0.1099], ["Ga", 0.3333, 0.6667, 0.1099], ["Ga", 0.3333, 0.1667, 0.1099], ["Ga", 0.5, 0.5, 0.1099], ["Ga", 0.6667, 0.8333, 0.1099], ["Ga", 0.5, 0.0, 0.1099], ["Ga", 0.6667, 0.3333, 0.1099], ["Ga", 0.8333, 0.6667, 0.1099], ["Ga", 0.8333, 0.1667, 0.1099], ["N", 0.1667, 0.6667, 0.1234], ["N", 0.3333, 1.0, 0.1234], ["N", 0.1667, 0.1667, 0.1234], ["N", 0.3333, 0.5, 0.1234], ["N", 0.5, 0.8333, 0.1234], ["N", 0.5, 0.3333, 0.1234], ["N", 0.6667, 0.6667, 0.1234], ["N", 0.8333, 1.0, 0.1234], ["N", 0.6667, 0.1667, 0.1234], ["N", 0.8333, 0.5, 0.1234], ["N", 0.0, 0.8333, 0.1234], ["N", 1.0, 0.3333, 0.1234], ["Ga", 0.1667, 0.6667, 0.1648], ["Ga", 0.3333, 1.0, 0.1648], ["Ga", 0.1667, 0.1667, 0.1648], ["Ga", 0.3333, 0.5, 0.1648], ["Ga", 0.5, 0.8333, 0.1648], ["Ga", 0.5, 0.3333, 0.1648], ["Ga", 0.6667, 0.6667, 0.1648], ["Ga", 0.8333, 1.0, 0.1648], ["Ga", 0.6667, 0.1667, 0.1648], ["Ga", 0.8333, 0.5, 0.1648], ["Ga", 0.0, 0.8333, 0.1648], ["Ga", 1.0, 0.3333, 0.1648], ["N", 0.0, 0.5, 0.1784], ["N", 0.1667, 0.8333, 0.1784], ["N", 0.0, 0.0, 0.1784], ["N", 0.1667, 0.3333, 0.1784], ["N", 0.3333, 0.6667, 0.1784], ["N", 0.3333, 0.1667, 0.1784], ["N", 0.5, 0.5, 0.1784], ["N", 0.6667, 0.8333, 0.1784], ["N", 0.5, 0.0, 0.1784], ["N", 0.6667, 0.3333, 0.1784], ["N", 0.8333, 0.6667, 0.1784], ["N", 0.8333, 0.1667, 0.1784], ["Ga", 0.0, 0.5, 0.2198], ["Ga", 0.1667, 0.8333, 0.2198], ["Ga", 0.0, 0.0, 0.2198], ["Ga", 0.1667, 0.3333, 0.2198], ["Ga", 0.3333, 0.6667, 0.2198], ["Ga", 0.3333, 0.1667, 0.2198], ["Ga", 0.5, 0.5, 0.2198], ["Ga", 0.6667, 0.8333, 0.2198], ["Ga", 0.5, 0.0, 0.2198], ["Ga", 0.6667, 0.3333, 0.2198], ["Ga", 0.8333, 0.6667, 0.2198], ["Ga", 0.8333, 0.1667, 0.2198], ["N", 0.1667, 0.6667, 0.2333], ["N", 0.3333, 1.0, 0.2333], ["N", 0.1667, 0.1667, 0.2333], ["N", 0.3333, 0.5, 0.2333], ["N", 0.5, 0.8333, 0.2333], ["N", 0.5, 0.3333, 0.2333], ["N", 0.6667, 0.6667, 0.2333], ["N", 0.8333, 1.0, 0.2333], ["N", 0.6667, 0.1667, 0.2333], ["N", 0.8333, 0.5, 0.2333], ["N", 0.0, 0.8333, 0.2333], ["N", 1.0, 0.3333, 0.2333], ["H", 0.3333, 1.0, 0.2549], ["H", 0.1667, 0.1667, 0.2549], ["H", 0.3333, 0.5, 0.2549], ["H", 0.5, 0.8333, 0.2549], ["H", 0.6667, 0.6667, 0.2549], ["H", 0.6667, 0.1667, 0.2549], ["H", 0.8333, 0.5, 0.2549], ["H", 0.0, 0.8333, 0.2549], ["H", 1.0, 0.3333, 0.2549], ["O", 0.7447, 0.3323, 0.7268], ["O", 0.6559, 0.1676, 0.681], ["O", 0.1527, 0.4382, 0.8567], ["O", 0.4381, 0.92, 0.7778], ["O", 0.6949, 0.6293, 0.8085], ["O", 0.3032, 0.0078, 0.6841], ["Al", 0.1936, 0.4757, 0.6442], ["O", 0.99, 0.4896, 0.9637], ["O", 0.7953, 0.4134, 0.876], ["O", 0.5666, 0.5087, 0.6356], ["Al", 0.2594, 0.5423, 0.8264], ["O", 0.942, 0.9381, 0.8008], ["O", 0.5507, 0.9898, 0.8465], ["O", 0.6974, 0.3508, 0.6313], ["Al", 0.0582, 0.631, 0.9405], ["Al", 0.7971, 0.3101, 0.7977], ["Al", 0.6012, 0.885, 0.7117], ["O", 0.2925, 0.0647, 0.774], ["Al", 0.2784, 0.5372, 0.9377], ["O", 0.1655, 0.8546, 0.6322], ["O", 0.0944, 0.7892, 0.958], ["O", 0.3658, 0.723, 0.8723], ["Al", 0.3774, 0.9801, 0.7496], ["O", 0.2102, 0.8798, 0.7321], ["O", 0.1638, 0.3905, 0.8058], ["Al", 0.6025, 0.9389, 0.7778], ["O", 0.9863, 0.9323, 0.7429], ["Al", 0.8893, 0.0448, 0.9264], ["O", 0.1486, 0.571, 0.9197], ["O", 0.4756, 0.1535, 0.7366], ["O", 0.555, 0.7377, 0.9198], ["O", 0.9064, 0.3545, 0.8296], ["Al", 0.7969, 0.819, 0.8816], ["O", 0.9192, 0.3828, 0.7708], ["O", 0.8636, 0.6745, 0.6324], ["O", 0.6163, 0.4338, 0.9185], ["O", 0.8443, 0.1985, 0.9679], ["Al", 0.3114, 0.8514, 0.6993], ["O", 0.705, 0.1154, 0.7949], ["O", 0.3672, 0.6938, 0.9591], ["O", 0.1617, 0.3941, 0.9599], ["Al", 0.9307, 0.7797, 0.9409], ["Al", 0.9191, 0.5006, 0.851], ["O", 0.6813, 0.9077, 0.749], ["O", 0.4718, 0.2852, 0.6916], ["Al", 0.6539, 0.6734, 0.9437], ["O", 0.9824, 0.225, 0.9198], ["O", 0.7523, 0.5067, 0.6826], ["Al", 0.5726, 0.4365, 0.7976], ["Sr", 0.7938, 0.1808, 0.8851], ["Al", 0.6886, 0.1663, 0.9493], ["O", 0.9577, 0.9633, 0.9528], ["O", 0.977, 0.4225, 0.707], ["O", 0.8735, 0.9931, 0.8903], ["O", 0.2649, 0.9053, 0.8435], ["Al", 0.3783, 0.8394, 0.8457], ["Al", 0.8566, 0.499, 0.709], ["O", 0.1844, 0.4336, 0.7394], ["O", 0.5014, 0.0584, 0.6289], ["O", 0.3269, 0.5203, 0.9026], ["O", 0.804, 0.1678, 0.6319], ["Al", 0.7792, 0.4548, 0.911], ["Al", 0.0342, 0.2948, 0.834], ["Al", 0.6637, 0.1841, 0.6448], ["Al", 0.1232, 0.7477, 0.8301], ["Al", 0.56, 0.8647, 0.9449], ["Al", 0.9747, 0.3342, 0.9456], ["O", 0.5213, 0.7414, 0.6886], ["O", 0.1585, 0.1625, 0.6776], ["Al", 0.6011, 0.6997, 0.8263], ["O", 0.0509, 0.4851, 0.6326], ["O", 0.014, 0.9914, 0.6324], ["O", 0.0731, 0.8172, 0.7959], ["O", 0.6644, 0.3463, 0.8042], ["O", 0.1693, 0.309, 0.6297], ["Al", 0.1696, 0.1545, 0.6419], ["O", 0.7812, 0.9699, 0.7014], ["O", 0.6375, 0.8608, 0.8091], ["O", 0.9251, 0.6246, 0.9204], ["O", 0.9324, 0.6272, 0.8269], ["O", 0.6239, 0.8473, 0.6332], ["Al", 0.1659, 0.5051, 0.7076], ["Al", 0.2379, 0.2781, 0.8082], ["Al", 0.9627, 0.0133, 0.8351], ["O", 0.6263, 0.724, 0.8648], ["O", 0.6588, 0.8132, 0.9657], ["O", 0.3539, 0.2187, 0.9587], ["Al", 0.8932, 0.3126, 0.7373], ["O", 0.6243, 0.2819, 0.9644], ["Al", 0.5176, 0.3507, 0.9481], ["O", 0.2201, 0.677, 0.7107], ["O", 0.4682, 0.9248, 0.7209], ["O", 0.408, 0.3208, 0.8156], ["O", 0.3118, 0.1359, 0.6318], ["Al", 0.095, 0.9821, 0.7774], ["O", 0.8668, 0.106, 0.839], ["O", 0.7964, 0.67, 0.9643], ["O", 0.4981, 0.4003, 0.7639], ["O", 0.5351, 0.9995, 0.9622], ["O", 0.1156, 0.1781, 0.8356], ["O", 0.9419, 0.6444, 0.731], ["Al", 0.3868, 0.2305, 0.7536], ["Sr", 0.9245, 0.1711, 0.6737], ["Al", 0.3356, 0.982, 0.6481], ["O", 0.2512, 0.6949, 0.8186], ["Al", 0.1399, 0.2619, 0.7456], ["O", 0.5186, 0.5105, 0.961], ["Al", 0.4762, 0.665, 0.8878], ["O", 0.2581, 0.2159, 0.7287], ["O", 0.95, 0.178, 0.7372], ["Al", 0.1948, 0.5705, 0.8832], ["Al", 0.0057, 0.8314, 0.6485], ["O", 0.0869, 0.6265, 0.8642], ["O", 0.0066, 0.8308, 0.6845], ["Sr", 0.4403, 0.1174, 0.8177], ["O", 0.4285, 0.5855, 0.8255], ["Al", 0.4761, 0.7744, 0.6543], ["Al", 0.6953, 0.0223, 0.8263], ["Sr", 0.4799, 0.503, 0.6855], ["Al", 0.859, 0.9871, 0.7345], ["O", 0.2247, 0.4535, 0.6789], ["Al", 0.7221, 0.5099, 0.6468], ["O", 0.8935, 0.8395, 0.849], ["O", 0.3724, 0.8491, 0.6635], ["Al", 0.0313, 0.8204, 0.7202], ["O", 0.3502, 0.6269, 0.6325], ["O", 0.1479, 0.1794, 0.7776], ["O", 0.7042, 0.0249, 0.9273], ["O", 0.8024, 0.3159, 0.9261], ["Al", 0.2936, 0.1572, 0.6955], ["Sr", 0.125, 0.6415, 0.7623], ["Al", 0.8906, 0.7539, 0.8132], ["Al", 0.5877, 0.2336, 0.7063], ["O", 0.7939, 0.7538, 0.9158]]}, "definitions": "The barrier for holes is the channel's valence edge less the insulator's, and that for electrons is the insulator's conduction edge less the channel's. By our own rule, the glass's valence edge passes over one filled level for every 20 anions, which in oxides usually puts it 0.2 to 0.7 eV under the highest, and with nitrogen can put it further. Its conduction edge passes over up to as many empty levels that are spread over fewer than ten atoms.", "run_times": ["r²SCAN and HSE06 on the channel's crystal (4 atoms): 11 s on 16 vCPUs (Intel Xeon).", "melt, quench and vibrations of the glass with PET-MAD, 6 runs (120 atoms): 1,367 to 4,129 s each on 4 vCPUs (AMD EPYC, Intel Xeon).", "r²SCAN relaxation of the glass in the DFT code, 6 runs (120 atoms): 89 to 369 s each on 16 vCPUs (AMD EPYC, Intel Xeon).", "levels of the glass in the DFT code, once with HSE06 and twice with dielectric-dependent PBE0, 6 runs (120 atoms): 145 to 418 s each on 16 vCPUs (AMD EPYC, Intel Xeon).", "melt and quench of the insulator on the channel with PET-MAD, 10 runs (302 atoms): 867 to 3,947 s each on 16 vCPUs (AMD EPYC, Intel Xeon).", "r²SCAN relaxation of the stack in the DFT code, 10 runs (392 atoms): 369 to 1,184 s each on 16 vCPUs (Intel Xeon)."]}